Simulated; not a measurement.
{"formula": "Mg8Au2Al", "space_group": "Imm2", "property": "optical response and colour of a metal", "method": {"name": "r²SCAN", "program": "dft", "known_error": "In our tests on 21 metals, its reflectance near 633 nm missed the measured one by 4 percentage points in the median, but by 19 to 28 in copper, TiN and AuAl₂, and in an earlier test by 38 in VN."}, "notes": ["The spectrum is that of independent particles, without local fields or spin–orbit coupling. The free electrons' damping isn't calculated, but taken as 0.1 eV. The transitions between bands are smeared by 0.1 eV, and their lifetimes, which would smooth peaks and dips, are left out.", "A reflectance is a flat surface's at normal incidence, and the colour is that of its mirror reflection in daylight. They and ε are means over polarisations. The film is free-standing and has that mean ε, and the sunlight is AM1.5G. The sphere is far smaller than the wavelength, and a value for a range is a mean over photon energy.", "The lowest plasmon is taken as the first energy at which ε₁ rises through zero with an ε₂ under 2, or under 5 if that zero is sharp. The strongest peak of energy loss can lie far higher. Over 8 eV ε₁ often grazes zero, so the plasmon can be many eV wide, and another zero could have counted. Its energy hasn't been tested against measurement."], "values": {"unscreened_plasma_energy_of_free_electrons_eV": 5.59, "least_unscreened_plasma_energy_over_polarisations_eV": 5.35, "polarisation_of_plasmon_and_onset": "none, as they are those of the mean ε", "lowest_plasmon_eV": 11.26, "interband_onset_eV": null, "reflectance_percent": {"450 nm": 75, "550 nm": 75, "633 nm": 70, "650 nm": 70}, "permittivity_at_633_nm": {"ε1": -15, "ε2": 33}, "interband_ε2": {"0.5 eV": 94, "0.75 eV": 39, "1 eV": 21, "1.25 eV": 21, "1.5 eV": 35, "2 eV": 31, "3 eV": 9.1, "5 eV": 1.9}, "plasmonic_quality_−ε1/ε2_at_633_nm": 0.46, "colour_CIELAB": {"L*": 89, "a*": -2, "b*": -1, "C*": 2}, "sunlight_absorbed_by_an_opaque_piece_percent": 27, "daylight_through_a_10_nm_film_percent": 14, "width_of_hyperbolic_range_eV": 0.0, "absorption_of_a_small_sphere_in_water_um2_per_um3": {"400 to 700 nm": 9.6, "700 to 1350 nm": 4.2}, "mean_interband_ε2_from_800_to_2500_nm": 35}, "structure": {"cell": {"a": 4.616, "b": 6.877, "c": 13.704}, "sites": [["Mg", "2a", 0, 0, 0], ["Mg", "2a", 0, 0, 0.3337], ["Mg", "4d", 0, 0.222, 0.5187], ["Mg", "4d", 0, 0.2408, 0.8194], ["Mg", "4d", 0, 0.2756, 0.1647], ["Au", "2b", 0, 0.5, 0.6651], ["Au", "2b", 0, 0.5, 0.9859], ["Al", "2b", 0, 0.5, 0.3487]], "relaxed_in": "r²SCAN", "starting_structure": "a calculated one from the Alexandria database"}, "ground_state": {"method": "r²SCAN", "program": "dft", "energy_above_hull_meV_per_atom": 44, "magnetic_order": "none"}, "notes_on_the_results": {"notes": ["The free electrons' plasma energy is 5.59 eV (5.9 along a, 5.3 along b and 5.5 along c). The mean ε₁ first rises through zero at 1.33 eV, but with an ε₂ of 27 that is too damped to count as a plasmon. The lowest zero that is sharp, or has little loss, is the plasmon at 11.26 eV.", "Up to 8 eV, the mean ε₂ of the transitions between bands has a local peak of 37 at 1.7 eV. It is already over 1 at 0.3 eV, the lowest energy that is looked at, so no onset is given. A clear window, in which it stays under 1 just above the plasmon, is looked for only where the plasmon lies under 5 eV.", "At 633 nm, depending on the polarisation, it reflects 71% along a, 70% along b and 69% along c, a contrast of 2 points.", "Between 0.5 and 5 eV, a small sphere of it in water absorbs with its most prominent peak at 1.24 eV, where its cross-section for each volume is 5.7 μm² per μm³ and ε is 0.53 + 21i for the polarisation that absorbs most. By 5 eV that cross-section has risen further, to 263. The sphere's plasmon needs ε₁ near −3.5 and a small ε₂.", "From 1.24 eV to 1.52 eV, ε₁ is negative for one polarisation and positive for another. But to count as hyperbolic it has to be larger in size than ε₂ in both, and no such range is 0.05 eV wide. Within that stretch it comes nearest at 1.31 eV, where ε is 6.0 + 27i along a, −3.2 + 23i along b and −6.3 + 26i along c.", "The remaining notes are on the crystal's structure and ground state.", "The crystal's relaxation began in space group P1 with 11 atoms in the primitive cell, and ended within 0.03 Å of the higher symmetry of space group Imm2."]}, "run_times": {"this_property": ["r²SCAN single point with independent-particle optics (11 atoms, 336 k-points, 168-point k-mesh for the optics, 125 bands, k·p interpolation between the k-points): 1.8 min on 16 vCPUs (Intel Xeon)."]}}